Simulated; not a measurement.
{"formula": "Sb2F13", "space_group": "P-1", "property": "magnetic ground state among collinear orders", "method": {"name": "r²SCAN+rVV10", "program": "dft", "known_error": "On oxides and halides that come out as metals without a U in our tests, it told rightly whether a magnet has a net moment or is an antiferromagnet in 25 of 44, and gave moments to 32 of 38 that have no magnetic order."}, "notes": ["The moments are spins alone, and a site's is that within a sphere whose radius is about 0.4 of its atom's shortest bond.", "A label such as F2 counts that element's sites, in the structure's order.", "The values with spin–orbit coupling rest on a further run, with no atom moved and the spins started along c. All the others leave it out.", "No start had opposed spins.", "Without a U, r²SCAN+rVV10 can turn an insulating oxide or halide with moments into a metal.", "r²SCAN+rVV10 can give a metal moments that are too large, or that the real one lacks, and can choose the wrong order."], "caution": "Some of these results are doubtful; see the notes after them.", "structure": {"cell": {"a": 4.911, "b": 6.611, "c": 7.251, "alpha": 69.18, "beta": 83.11, "gamma": 69.82}, "sites": [["Sb", "2i", 0.1529, 0.1239, 0.7233], ["F", "1a", 0, 0, 0], ["F", "2i", 0.1171, 0.8658, 0.6901], ["F", "2i", 0.2387, 0.7107, 0.3475], ["F", "2i", 0.1566, 0.3646, 0.8033], ["F", "2i", 0.298, 0.2365, 0.4723], ["F", "2i", 0.4172, 0.5189, 0.0797], ["F", "2i", 0.5193, 0.9443, 0.84]], "relaxed_in": "r²SCAN+rVV10", "starting_structure": "a calculated one from the Materials Project"}, "values": {"magnetic_order": "ferromagnetic", "kind_of_order_is_decided_in_this_method": false, "net_moment_μB_per_formula_unit": 1.0, "magnetisation_T": 0.056, "site_moments_μB": {"F2": 0.07, "F3": 0.09, "F4": 0.1, "F6": 0.09, "F7": 0.1}, "spin_polarisation_at_fermi_level_percent": -100, "whole_band_gap_of_the_insulating_spin_eV": 4.68, "with_spin_orbit": {"net_spin_moment_μB_per_formula_unit": 1.0}, "without_it_on_the_same_k_points": {"net_spin_moment_μB_per_formula_unit": 1.0}, "list_of_orders": [{"order": "parallel spins", "energy_meV_per_magnetic_atom": 0}, {"order": "no moments", "energy_meV_per_magnetic_atom": 8.3}]}, "ground_state": {"method": "r²SCAN+rVV10", "program": "dft", "energy_above_hull_meV_per_atom": 50}, "notes_on_the_results": {"notes": ["By their coarse meshes of k-points, the list's energies can be several meV off.", "The polarisation is averaged over about 0.1 eV, and is negative since it favours the minority spin.", "The crystal's relaxation moved far from the starting structure.", "This is the lowest state found from two collinear starts. The list's distances and energies, per magnetic atom, are from rougher runs with fewer k-points, on the structure relaxed from parallel spins. With the two compared states relaxed and with the full k-points, the best other state lies 8.0 meV per magnetic atom higher. The atoms that count as magnetic here are 77% of the F.", "It is a half-metal, with its gap in the majority spin. The crystal's molecules are separate and have unpaired electrons, so the run could miss a gap that needs those to stay on their own molecules, or the molecules to distort or pair up."]}}